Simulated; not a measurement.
{"formula": "Nd3Ga3Ge2O10S3", "space_group": "P-62c", "property": "the band gap in LAK, TASK, mTASK or HLE17, semilocal stand-ins for a hybrid", "method": {"name": "a meta-GGA made for gaps, starting from the crystal as relaxed in r²SCAN", "program": "VASP 6.6.1", "settings": {"functional": "mTASK"}, "run_in": "mTASK", "in_general": "Each meta-GGA is self-consistent on the ground state's structure and magnetic order, without spin–orbit coupling. Against measured gaps, our mean signed errors for s–p semiconductors and for insulators over 4.5 eV were: TASK +0.1 and −0.5 eV, mTASK +0.4 and +0.5, LAK −0.2 and −2.4, HLE17 −0.3 and −1.7, and r²SCAN −0.6 and −2.5. All were low for oxides with empty d shells, and TASK averaged −0.7 in oxides and fluorides. VASP gives the levels, and our own scripts find the band edges. Any check in GPAW calls Libxc through a wrapper of our own for LAK and HLE17, and makes some of its PAW files afresh.", "caveats": ["The starting structure is from Yan et al., Dalton Transactions, 2025, doi:10.1039/d5dt01100k, with one misprinted coordinate corrected.", "Our PAW files hold the 4f electrons of Nd in the core, as those of a trivalent ion, so its 4f moments and levels are left out unless a method treats that shell by name."]}, "structure": {"cell": {"a": 10.06, "c": 7.357}, "sites": [["Nd", "6h", 0.0305, 0.3857, 0.25], ["Ga", "6g", 0.8096, 0, 0], ["Ge", "4f", "1/3", "2/3", 0.0065], ["O", "2c", "1/3", "2/3", 0.25], ["O", "6g", 0.1778, 0, 0], ["O", "12i", 0.159, 0.5034, 0.5371], ["S", "6h", 0.0203, 0.6917, 0.25]], "relaxed_in": "r²SCAN", "starting_structure": "a measured one, from a paper's table"}, "values": {"band_gap_in_mTASK_in_eV": 4.98, "excess_of_the_least_direct_gap_over_the_band_gap_in_mTASK_in_eV": null}, "notes_on_the_results": {"notes": ["Band gap in mTASK, by VASP, on the structure that r²SCAN gave: 4.98 eV. Whether it is direct is left open, since the calculated cell is nearly 2 copies of a smaller one, whose bands it folds together.", "Band gap in r²SCAN itself, by our DFT code in the ground state: 3.77 eV."]}, "run_times": {"this_calculation": ["VASP, mTASK ground state and band-edge search (42 atoms, 3×3×3 k-mesh): 29 min on 16 vCPUs (Intel Xeon)."]}}